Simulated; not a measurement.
{"formula": "YZn3P3", "space_group": "P6_3/mmc", "property": "band gap", "method": {"name": "HSE06, without phonons or spin–orbit coupling, but for the values that name the coupling", "program": "dft"}, "values": {"band_gap_eV": 0.79, "gap_type": "indirect", "valence_top_at": "Γ", "conduction_bottom_at": "M", "least_direct_gap_eV": 1.97, "least_direct_gap_at": "Γ", "band_gap_with_spin_orbit_eV": 0.77}, "structure": {"cell": {"a": 3.972, "c": 19.798}, "sites": [["Y", "2a", 0, 0, 0], ["Zn", "2c", "1/3", "2/3", 0.25], ["Zn", "4f", "1/3", "2/3", 0.629], ["P", "2d", "1/3", "2/3", 0.75], ["P", "4f", "1/3", "2/3", 0.0848]], "relaxed_in": "r²SCAN", "starting_structure": "a calculated one from the Materials Project"}, "ground_state": {"method": "r²SCAN", "program": "dft", "energy_above_hull_meV_per_atom": 0, "band_gap_eV": 0.44, "magnetic_order": "none"}, "notes_on_the_results": {"notes": ["The gap with spin–orbit coupling is HSE06's, less the 0.02 eV that the coupling takes from the gap in r²SCAN on this structure."], "on_the_method": {"known_error": "In our tests on 27 semiconductors to which it gave under 1 eV, HSE06 missed the measured gap by 0.2 eV on average."}}, "run_times": {"this_property": ["HSE06 single point with band energies (14 atoms, 98 k-points, bands at 3 k-points): 37 s on 16 vCPUs (AMD EPYC).", "r²SCAN+SOC single point with band energies (14 atoms, 98 k-points, with a search for the band edges over many further k-points): 11 s on 16 vCPUs (AMD EPYC).", "Together these used 13 vCPU-minutes.", "Of these, the runs added for a study of the band edges with spin–orbit coupling (methods run: r²SCAN+SOC) used 2.9 vCPU-minutes.", "A calculation may also rest on runs that weren't added for it."]}}